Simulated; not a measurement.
{"formula": "Ca2Ir3ZnGa4", "space_group": "P-4m2", "property": "Bader charges", "method": {"name": "r²SCAN, with Bader's analysis of the density", "program": "our DFT code", "known_error": "In our tests on over 100 crystals, our DFT code's and VASP's mean charges of an element differed by 0.01 e in the median, and by about 0.3 e at most, in perchlorates, where our DFT code's match a calculation with all the electrons."}, "notes": ["Sites are numbered by element in the order of the structure's list, and are given only where an element's atoms differ by 0.05 e or more.", "A Bader charge is not an oxidation state: in a salt it's usually smaller, and in an alloy it also counts how the atoms share the space.", "Our own script averages the atoms' charges, and gives any maximum of the density on a bond between two like atoms of a non-metal or metalloid to those atoms.", "Electrons between the atoms, as in an electride, count as an atom's unless the density has a maximum there.", "The values leave out spin–orbit coupling."], "structure": {"cell": {"a": 4.103, "c": 10.791}, "sites": [["Ca", "2g", 0, 0.5, 0.2567], ["Ir", "1a", 0, 0, 0], ["Ir", "2g", 0, 0.5, 0.6344], ["Zn", "1b", 0.5, 0.5, 0], ["Ga", "1c", 0.5, 0.5, 0.5], ["Ga", "1d", 0, 0, 0.5], ["Ga", "2g", 0, 0.5, 0.8639]], "relaxed_in": "r²SCAN", "starting_structure": "a calculated one from the Alexandria database"}, "values": {"mean_charges_e": {"Ca": 1.43, "Ir": -1.43, "Zn": 0.13, "Ga": 0.32}, "charges_of_unlike_sites_e": {"Ir1": -1.23, "Ir2": -1.53, "Ga1": 0.53, "Ga2": 0.53, "Ga3": 0.11}, "mean_basin_volumes_Å3": {"Ca": 13.3, "Ir": 26.3, "Zn": 15.4, "Ga": 15.2}}, "ground_state": {"method": "r²SCAN", "program": "our DFT code", "energy_above_hull_meV_per_atom": 46, "magnetic_order": "none"}, "run_times": {"this_property": ["Our DFT code, r²SCAN single point with Bader charges (10 atoms, 486 k-points): 40 s on 4 vCPUs (AMD EPYC)."]}}